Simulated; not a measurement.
{"formula": "Na5NbO5", "space_group": "C2/c", "property": "Bader charges", "method": {"name": "r²SCAN, with Bader's analysis of the density", "program": "our DFT code", "known_error": "In our tests on over 100 crystals, our DFT code's and VASP's mean charges of an element differed by 0.01 e in the median, and by about 0.3 e at most, in perchlorates, where our DFT code's match a calculation with all the electrons."}, "notes": ["Sites are numbered by element in the order of the structure's list, and are given only where an element's atoms differ by 0.05 e or more.", "A Bader charge is not an oxidation state: in a salt it's usually smaller, and in an alloy it also counts how the atoms share the space.", "Our own script averages the atoms' charges, and gives any maximum of the density on a bond between two like atoms of a non-metal or metalloid to those atoms.", "The remaining notes are on the crystal's structure and ground state.", "In a wide-gap oxide of Ti, V, Nb, Ta, Mo or W, the gap in r²SCAN is typically 0 to 15% below the measured edge of absorption, by our tests."], "caution": "The crystal's structure or ground state is in some doubt; see the notes after the results.", "structure": {"cell": {"a": 6.268, "b": 10.183, "c": 9.991, "beta": 106.73}, "sites": [["Na", "4e", 0, 0.1689, 0.25], ["Na", "8f", 0.1656, 0.3416, 0.0783], ["Na", "8f", 0.1707, 0.1147, 0.5498], ["Nb", "4e", 0, 0.5918, 0.25], ["O", "4e", 0, 0.406, 0.25], ["O", "8f", 0.132, 0.3295, 0.6182], ["O", "8f", 0.2027, 0.1072, 0.1044]], "relaxed_in": "r²SCAN", "starting_structure": "a measured one from the Crystallography Open Database"}, "values": {"mean_charges_e": {"Na": 0.86, "Nb": 2.71, "O": -1.4}, "charges_of_unlike_sites_e": {"O1": -1.36, "O2": -1.38, "O3": -1.45}, "mean_basin_volumes_Å3": {"Na": 8.8, "Nb": 10.8, "O": 19.1}}, "ground_state": {"method": "r²SCAN", "program": "our DFT code", "energy_above_hull_meV_per_atom": 0, "magnetic_order": "none"}, "notes_on_the_results": {"notes": ["The remaining notes are on the crystal's structure and ground state.", "Learned potentials relaxed some other structures of this formula and put them higher, and DFT didn't calculate them, so one may still be lower."]}, "run_times": {"this_property": ["Our DFT code, r²SCAN single point with Bader charges (22 atoms, 135 k-points): 11 s on 16 vCPUs (AMD EPYC)."]}}